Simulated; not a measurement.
{"formula": "La2Au3Al6", "space_group": "P-62m", "property": "orbital make-up of the electronic states", "method": {"name": "r²SCAN, with Löwdin's projections of the states", "program": "our DFT code", "known_error": "In our tests on 61 crystals, our DFT code and VASP agreed within 0.05 eV on a centre and 1 point on a share nine times in ten, but another choice of orbitals often changes a share by 10 to 60% of itself, and typically moves a centre by 0.1 eV, or by 0.3 for an early metal's d and 0.7 for a metal's p."}, "notes": ["Our DFT code projects the states on free atoms' orbitals, made orthogonal by Löwdin's method, and our own script averages over energy, so counts and shares are approximate.", "A shell's centre is the mean energy of the middle 80% of its filled states, over all its element's atoms, and its marks are the means around their 10% and 90% points. Its count includes its share of the bonds, so a formally empty shell has one too.", "Energies are from the Fermi level, and states are counted down to −12 eV, or −17 for La 5d and Al 3p. A shell may have gaps between its marks, so its centre is a mean and needn't be a level. Weight in a distant band can pull a mark far out, and the centre too.", "Densities of states are of both spins, and are converged to about 5%, except beside narrow peaks and in dips. Those at the Fermi level are averaged over about 0.1 eV, so beside a steep edge they take in its tail.", "The rest of the states lies in shells that aren't named, such as most elements' outer s, or in no orbital, as between the atoms. Most metals' empty p shells aren't projected on, so their neighbours' counts and shares take in part of that weight.", "The d shell of La is wide enough to take in part of the neighbours' states, so its weight in the filled states and at the Fermi level can be too high.", "The f shell of La is empty in the free atom, so its count is mixed in from other states, and its weight in the filled states and at the Fermi level depends much on the projection.", "These states are calculated without spin–orbit coupling, which would split Au 5d."], "values": {"filled_shells": {"La 5d": {"electrons_per_atom": 2.2, "centre_eV": -2.35, "lower_mark_eV": -6.3, "upper_mark_eV": -0.3}, "La 4f": {"electrons_per_atom": 0.2, "centre_eV": -1.85, "lower_mark_eV": -5.6, "upper_mark_eV": -0.2}, "Au 5d": {"electrons_per_atom": 9.5, "centre_eV": -5.52, "lower_mark_eV": -6.3, "upper_mark_eV": -4.3}, "Al 3p": {"electrons_per_atom": 2.2, "centre_eV": -3.05, "lower_mark_eV": -7.1, "upper_mark_eV": -0.5}}, "states_at_the_fermi_level_per_eV_per_atom": 0.57, "mean_states_per_eV_per_atom_in_ranges_from_the_fermi_level": {"−1.5 to 0 eV": 0.54, "−0.3 to 0 eV": 0.51, "0 to 0.3 eV": 0.5, "0 to 1.5 eV": 0.3}, "shares_at_the_fermi_level_percent": {"Al 3p": 47, "La 5d": 34, "Au 5d": 4, "La 4f": 3, "the rest": 12}, "states_at_the_fermi_level_per_eV_per_atom_of_its_element": {"La 5d": 1.07, "La 4f": 0.11, "Au 5d": 0.089, "Al 3p": 0.49}}, "structure": {"cell": {"a": 7.916, "c": 4.273}, "sites": [["La", "2c", "1/3", "2/3", 0], ["Au", "3g", 0.3664, 0, 0.5], ["Al", "3f", 0.191, 0, 0], ["Al", "3g", 0.6976, 0, 0.5]], "relaxed_in": "r²SCAN", "starting_structure": "a calculated one from the Alexandria database"}, "ground_state": {"method": "r²SCAN", "program": "our DFT code", "energy_above_hull_meV_per_atom": 66, "magnetic_order": "none"}, "notes_on_the_results": {"notes": ["Within 1.5 eV of the Fermi level the density of states, per eV and atom and averaged over about 0.1 eV, is highest (0.72) at −0.85 eV. It stays above half of that from −1.68 to +0.33 eV, which reaches beyond those 1.5 eV. Within 1.5 eV of the Fermi level it is lowest (0.14) at +1.15 eV."]}, "run_times": {"this_property": ["Our DFT code, r²SCAN single point with density of states (11 atoms, 200 k-points, 1,500-point k-mesh for the density of states): 25 s on 16 vCPUs (AMD EPYC)."]}}